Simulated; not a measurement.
{"formula": "Sr2CrN3", "space_group": "P-1", "property": "point defect", "of": {"defect": "S on N's site", "site": ["N", "2i", 0.1327, 0.3542, 0.7372]}, "method": {"name": "DD-RSH-CAM supercell at one k-point, with the atoms held where r²SCAN left them after a search in PBEsol, and corrected for its size", "program": "VASP 6.6.1, with our DFT code for the band gap and the permittivities, and pydefect 0.10.1 for the correction", "known_error": "Seventeen donors' levels were 0.19 eV from measured ones on average, but the six deeper than 0.1 eV were 0.4 off and the worst 1.7."}, "notes": ["VASP then ran DD-RSH-CAM on three of the defect's structures and on the perfect cell, with the atoms held. Those are the states that were stable in r²SCAN or might become so, and the hybrid hasn't tested any other charge. The valence-band top is the perfect cell's highest level, moved by r²SCAN's step from its k-point to the true top, and the gap of 2.8 eV is DD-RSH-CAM's by our DFT code. DD-RSH-CAM's share of exact exchange falls from 100% at short range to 16% at long range, which is the inverse of the crystal's electronic permittivity, and is half way between at 0.4 Å. Where a band edge is made of d levels whose shell isn't full, DD-RSH-CAM's gap can be far too wide: by 1 to 3 eV in the monoxides from MnO to NiO (Liu et al., 2020, J. Phys.: Condens. Matter 32, 015502). In our tests it is 0.7 eV too wide in TiO₂, whose shell is empty, and in LiCoO₂, whose cobalt has no moment, it is 6.5 eV where HSE06 gives 4.2."], "caution": "Some of these results are doubtful; see the notes after them.", "values": {"host_band_gap_eV": 2.8, "stable_charges": null, "transition_levels": null}, "structure": {"cell": {"a": 5.716, "b": 5.952, "c": 6.644, "alpha": 72.94, "beta": 67.99, "gamma": 64.38}, "sites": [["Sr", "2i", 0.0839, 0.1851, 0.1699], ["Sr", "2i", 0.3416, 0.557, 0.3032], ["Cr", "2i", 0.3617, 0.0575, 0.6819], ["N", "2i", 0.1327, 0.3542, 0.7372], ["N", "2i", 0.3089, 0.9163, 0.4923], ["N", "2i", 0.4003, 0.8377, 0.909]], "relaxed_in": "r²SCAN", "starting_structure": "a measured one from the Crystallography Open Database"}, "ground_state": {"method": "r²SCAN", "program": "our DFT code", "energy_above_hull_meV_per_atom": 0, "magnetic_order": "none"}, "notes_on_the_results": {"notes": ["Charges from +1 to −1 were calculated, in a supercell of 60 atoms whose images lie 9.5 Å apart. There, at one mean-value k-point, away from Γ, VASP relaxed ten defect structures with PBEsol, and then, with r²SCAN, the best at each charge that the defect held. A relaxation stops, often at its first step in the second functional, once it is predicted to gain under 4 meV more in the first or 8 meV in the second, and that gain is counted. One that runs out of steps may have up to 50 meV left. The size correction (after Kumagai and Oba) uses a static permittivity of 14.7 to 16.5 by axis. Of three sites it is on the one that is lowest at a charge of +1, by 0.21 and 0.46 eV in PBEsol. Its other charges were started only there, and on another site its levels may differ.", "The defect seems to be neutral at every Fermi level, with no level found in the gap. No positive state was found to be stable in the gap. No negative state was found to be stable in the gap.", "Counting from the valence-band top, the study from r²SCAN's energies, in HSE06's gap of 2.0 eV, has (+1/0) at 0.89 eV. That puts (+1/0) 1.06 eV below HSE06's conduction-band bottom.", "At a charge of 0, with one unpaired electron, it has 1 Cr at 2.19 Å, where N had 1 Cr at 1.73 Å.", "At a charge of 0, DD-RSH-CAM leaves a force of 1.8 eV/Å, net of any in the perfect cell, on an atom, so that state might gain up to some tenths of an eV by relaxing.", "At a charge of 0 the host's own atoms have taken moments in the hybrid, which the runs without spin lack. That can make it far too stable, so these levels and energies can't be trusted. At a charge of −1 the extra electrons spread widely from each of the search's usual starting structures that settled in PBEsol, whose conduction band lies too low. So three distorted starting structures were relaxed again at a k-point where that band lies 0.23 eV higher. None gave a settled structure with those electrons localised in the gap. A DX centre isn't ruled out.", "In our runs such a defect very seldom keeps an odd electron at every Fermi level, so another stable charge and its level may well have been missed. Only the nearest neighbours are listed, so longer bonds may be left out.", "The remaining notes are on the crystal's structure and ground state.", "At its size, the gap in r²SCAN is typically 20 to 40% too narrow, by our tests, and can be under half the real one."]}, "run_times": {"this_property": ["Our DFT code, r²SCAN DFPT permittivity and Born charges with their ground state (12 atoms, 120 k-points, further k-points of its own for the field's response): 41 s on 16 vCPUs (AMD EPYC).", "Our DFT code, RPA@r²SCAN dielectric matrix at one q-point with its ground state (12 atoms, 4 k-points, 779 empty bands, 150 eV screening cutoff): 15 s on 16 vCPUs (AMD EPYC).", "Our DFT code, DD-RSH-CAM single point (12 atoms, 100 k-points): 2.5 min on 16 vCPUs (AMD EPYC).", "Our DFT code, DD-RSH-CAM's screened stand-in single point with band energies (12 atoms, 100 k-points, bands at 6 k-points): 3.4 min on 16 vCPUs (AMD EPYC).", "Our DFT code, r²SCAN single point (12 atoms, 48 k-points): 9 s on 4 vCPUs (AMD EPYC).", "Our DFT code, HSE06 single point with band energies (12 atoms, 100 k-points, bands at 6 k-points): 2.6 min on 16 vCPUs (AMD EPYC).", "Our DFT code, r²SCAN single point with band energies (12 atoms, 100 k-points, bands at 4 k-points): 16 s on 4 vCPUs (AMD EPYC).", "Our DFT code, r²SCAN DFPT Γ-point phonons, permittivity and Born charges with their ground state (12 atoms, 120 k-points, further k-points of its own for the field's response): 59 s on 16 vCPUs (AMD EPYC).", "pydefect, finite-size charge corrections, 12 runs: 2 to 3 s each on 4 vCPUs, summing to 27 s.", "Its runs, timed or not, include those on the perfect crystal, and the semilocal search for the defect's structures."]}}